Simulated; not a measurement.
{"formula": "LuNbO4", "space_group": "C2/m", "property": "band gap under pressure", "method": {"name": "r²SCAN, from cells of slightly less and more volume with the shape and atoms relaxed, at 0 K", "program": "dft", "known_error": "In our tests of r²SCAN on nine mostly stiff crystals without moments, the gap's dE/d ln V was on average 1.0 eV from the measured one and its dE/dP 7 meV per GPa, though a soft crystal's error per GPa can be many times that."}, "notes": ["The remaining notes are on the crystal's structure and ground state.", "In a wide-gap oxide of Ti, V, Nb, Ta, Mo or W, the gap in r²SCAN is typically 0 to 15% below the measured edge of absorption, by our tests."], "caution": "Some of these results are doubtful; see the notes after them.", "structure": {"cell": {"a": 13.281, "b": 3.954, "c": 7.047, "beta": 106.57}, "sites": [["Lu", "4i", 0.1962, 0, 0.2915], ["Nb", "4i", 0.0987, 0, 0.7102], ["O", "4i", 0.0496, 0, 0.3675], ["O", "4i", 0.1332, 0, 0.9779], ["O", "4i", 0.243, 0, 0.6415], ["O", "4i", 0.3753, 0, 0.3069]], "relaxed_in": "r²SCAN", "starting_structure": "a calculated one from the Materials Project"}, "values": {"gap_slope_with_pressure_meV_per_GPa": 0.5, "gap_slope_with_log_volume_eV": -0.08, "least_direct_gap_slope_with_log_volume_eV": 1.14, "hydrostatic_bulk_modulus_GPa": 155}, "ground_state": {"method": "r²SCAN", "program": "dft", "energy_above_hull_meV_per_atom": 85, "band_gap_eV": 3.76, "magnetic_order": "none"}, "notes_on_the_results": {"notes": ["With 2% less and more volume (steps of 0.02 in ln V), and the shape and atoms relaxed, the pressure changes by +3.25 and −2.97 GPa, which is a bulk modulus of 155 GPa. Each 1% of volume changes a by 0.34%, b by 0.30% and c by 0.41%, and the angles too.", "The r²SCAN gap changes by 0 meV when squeezed and by −3 meV when stretched, so dE/d ln V is −0.08 eV and dE/dP is 0.5 meV per GPa. The two sides differ, so that slope is rough.", "The least direct gap changes by −25 meV when squeezed and by +20 meV when stretched, so its dE/d ln V is 1.14 eV and its dE/dP is −7.3 meV per GPa.", "A slope of under 1 eV in the volume is within the method's error, so even its sign is unsure.", "The remaining notes are on the crystal's structure and ground state.", "The crystal lies 85 meV per atom above another structure of this formula, one from the Materials Project in space group C2/c."]}, "run_times": {"this_property": ["r²SCAN relaxation in a fixed cell, 7 runs (12 atoms, 240 k-points): from 16 s (4 steps) to 27 s (6 steps) on 16 vCPUs (AMD EPYC), summing to 2.5 min.", "r²SCAN single point with band energies, 3 runs (12 atoms): from 17 s (72 k-points, bands at 65 k-points) to 22 s (60 k-points, bands at 63 k-points) on 4 vCPUs (AMD EPYC), summing to 59 s.", "Together these used 44 vCPU-minutes."]}}